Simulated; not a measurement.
{"formula": "La2ScPd2", "space_group": "P4/mbm", "property": "orbital make-up of the electronic states", "method": {"name": "r²SCAN, with Löwdin's projections of the states", "program": "our DFT code", "known_error": "In our tests on 61 crystals, our DFT code and VASP agreed within 0.05 eV on a centre and 1 point on a share nine times in ten, but another choice of orbitals often changes a share by 10 to 60% of itself, and typically moves a centre by 0.1 eV, or by 0.3 for an early metal's d and 0.7 for a metal's p."}, "notes": ["Our DFT code projects the states on free atoms' orbitals, made orthogonal by Löwdin's method, and our own script averages over energy, so counts and shares are approximate.", "A shell's centre is the mean energy of the middle 80% of its filled states, over all its element's atoms, and its marks are the means around their 10% and 90% points. Its count includes its share of the bonds, so a formally empty shell has one too.", "Energies are from the Fermi level, and states are counted down to −12 eV, or −17 for La 5d and Sc 3d. A shell may have gaps between its marks, so its centre is a mean and needn't be a level. Weight in a distant band can pull a mark far out, and the centre too.", "Densities of states are of both spins, and are converged to about 5%, except beside narrow peaks and in dips. Those at the Fermi level are averaged over about 0.1 eV, so beside a steep edge they take in its tail.", "The rest of the states lies in shells that aren't named, such as most elements' outer s, or in no orbital, as between the atoms. Most metals' empty p shells aren't projected on, so their neighbours' counts and shares take in part of that weight.", "The d shells of La and Sc are wide enough to take in part of the neighbours' states, so their weight in the filled states and at the Fermi level can be too high.", "The f shell of La is empty in the free atom, so its count is mixed in from other states, and its weight in the filled states and at the Fermi level depends much on the projection."], "structure": {"cell": {"a": 7.818, "c": 4.122}, "sites": [["La", "4g", 0.1738, 0.6738, 0], ["Sc", "2b", 0, 0, 0.5], ["Pd", "4h", 0.3683, 0.8683, 0.5]], "relaxed_in": "r²SCAN", "starting_structure": "a calculated one from the Alexandria database"}, "values": {"filled_shells": {"La 5d": {"electrons_per_atom": 2.3, "centre_eV": -1.98, "lower_mark_eV": -4.0, "upper_mark_eV": -0.2}, "La 4f": {"electrons_per_atom": 0.2, "centre_eV": -1.97, "lower_mark_eV": -3.8, "upper_mark_eV": -0.1}, "Sc 3d": {"electrons_per_atom": 1.6, "centre_eV": -1.17, "lower_mark_eV": -3.5, "upper_mark_eV": -0.1}, "Pd 4d": {"electrons_per_atom": 9.2, "centre_eV": -3.5, "lower_mark_eV": -4.1, "upper_mark_eV": -2.7}}, "states_at_the_fermi_level_per_eV_per_atom": 1.12, "mean_states_per_eV_per_atom_in_ranges_from_the_fermi_level": {"−1.5 to 0 eV": 0.63, "−0.3 to 0 eV": 0.89, "0 to 0.3 eV": 0.99, "0 to 1.5 eV": 1.44}, "shares_at_the_fermi_level_percent": {"La 5d": 48, "Sc 3d": 28, "La 4f": 5, "Pd 4d": 5, "the rest": 14}, "states_at_the_fermi_level_per_eV_per_atom_of_its_element": {"La 5d": 1.35, "La 4f": 0.14, "Sc 3d": 1.55, "Pd 4d": 0.13}}, "ground_state": {"method": "r²SCAN", "program": "our DFT code", "energy_above_hull_meV_per_atom": 56, "magnetic_order": "none"}, "notes_on_the_results": {"notes": ["Within 1.5 eV of the Fermi level the density of states, per eV and atom and averaged over about 0.1 eV, is highest (2.22) at +0.85 eV. It stays above half of that from +0.53 to +1.38 eV. Within 1.5 eV of the Fermi level it is lowest (0.26) at −0.90 eV."]}, "run_times": {"this_property": ["Our DFT code, r²SCAN single point with density of states (10 atoms, 225 k-points, 1,296-point k-mesh for the density of states): 16 s on 16 vCPUs (AMD EPYC)."]}}